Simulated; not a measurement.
{"formula": "Y7PdSe5", "space_group": "Cmcm", "property": "band gap", "method": {"name": "HSE06, without phonons or spin–orbit coupling", "program": "dft", "known_error": "In our tests HSE06 closed several narrow gaps, of up to 0.3 eV, and an optical one of 0.75 eV. A zero can also be false where the real crystal has a lower symmetry."}, "notes": ["The calculation keeps the crystal's symmetry, so it could miss a gap that needs orbitals or charges to order, or atoms to pair."], "values": {"band_gap_eV": 0.0}, "structure": {"cell": {"a": 3.96, "b": 13.285, "c": 24.321}, "sites": [["Y", "4c", 0, 0.4627, 0.25], ["Y", "8f", 0, 0.0896, 0.6154], ["Y", "8f", 0, 0.1984, 0.1806], ["Y", "8f", 0, 0.3611, 0.5377], ["Pd", "4c", 0, 0.8046, 0.25], ["Se", "4a", 0, 0, 0], ["Se", "8f", 0, 0.2782, 0.0712], ["Se", "8f", 0, 0.4453, 0.6429]], "relaxed_in": "r²SCAN+rVV10", "starting_structure": "a calculated one from the Alexandria database"}, "ground_state": {"method": "r²SCAN+rVV10", "program": "dft", "energy_above_hull_meV_per_atom": 13, "band_gap_eV": 0.0, "magnetic_order": "none"}, "run_times": {"this_property": ["HSE06 single point with band energies (26 atoms, 27 k-points, bands at 14 k-points): 2.5 min on 32 vCPUs (Intel Xeon).", "HSE06 single point (26 atoms, 27 k-points): 30 s on 32 vCPUs (AMD EPYC).", "Together these used 95 vCPU-minutes."]}}